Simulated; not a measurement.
{"formula": "CdTe", "space_group": "P6_3mc", "property": "point defect", "of": {"defect": "In on Cd's site"}, "method": {"name": "HSE06 supercell at one k-point, with the atoms held where r²SCAN+rVV10 left them after a search in PBEsol, and corrected for its size", "program": "VASP 6.6.1, with our DFT code for the band gap and the permittivities, and pydefect 0.10.1 for the correction", "known_error": "Twenty donors' levels were 0.13 eV from measured ones on average, but the eight deeper than 0.1 eV were 0.3 off and the worst 1.2."}, "notes": ["Charges from +1 to −1 were calculated, in a supercell of 48 atoms whose images lie 11.9 Å apart. There, at one mean-value k-point, away from Γ, VASP relaxed ten defect structures with PBEsol, and then, with r²SCAN+rVV10, the best at each charge that the defect held. A relaxation stops, often at its first step in the second functional, once it is predicted to gain under 4 meV more in the first or 8 meV in the second, and that gain is counted. One that runs out of steps may have up to 50 meV left. The size correction (after Kumagai and Oba) uses a static permittivity of 10.0 to 10.4 by axis.", "Only the nearest neighbours are listed, so longer bonds may be left out.", "A shallow level's depth isn't the hybrid's own, since the model takes its mass and permittivity from the study in r²SCAN.", "The remaining notes are on the crystal's structure and ground state.", "The gap in r²SCAN+rVV10 is typically 20 to 30% too narrow, by our tests.", "With spin–orbit coupling a gap in r²SCAN+rVV10 is usually too narrow, so it needn't be nearer the real one than the gap without."], "caution": "Some of these results are doubtful; see the notes after them.", "structure": {"cell": {"a": 4.605, "c": 7.55}, "sites": [["Cd", "2b", "1/3", "2/3", 0], ["Te", "2b", "1/3", "2/3", 0.3742]], "relaxed_in": "r²SCAN+rVV10", "starting_structure": "a calculated one from the Materials Project"}, "values": {"host_band_gap_eV": 1.61, "stable_charges": [1, 0], "transition_levels": [{"charges": "+1/0", "above_valence_band_eV": 1.6, "below_conduction_band_eV": 0.01, "kind": "shallow donor"}]}, "measured": ["Measured on CdTe (F-43m): defect level below the conduction band 14 meV (for In, shallow donor).", "Measured on CdTe (F-43m): defect level below the conduction band 0.01 eV (for In, donor, electrical measurements).", "Measured on CdTe (F-43m): defect level below the conduction band 14 meV (for In, donor, Cd site).", "Measured on CdTe (F-43m): defect level below the conduction band 0.014 eV (for In, shallow donor)."], "ground_state": {"method": "r²SCAN+rVV10", "program": "our DFT code", "energy_above_hull_meV_per_atom": 0, "magnetic_order": "none"}, "notes_on_the_results": {"notes": ["VASP then ran HSE06 on four of the defect's structures and on the perfect cell, with the atoms held. Those are the states that were stable in r²SCAN or might become so, and the hybrid hasn't tested any other charge. The valence-band top is the perfect cell's highest level, moved by r²SCAN's step from its k-point to the true top, and the gap of 1.6 eV is HSE06's by our DFT code. These values leave out spin–orbit coupling, which narrows the ground state's gap by 0.26 eV.", "As the Fermi level rises through the gap, the defect's charge goes from +1 to 0. (+1/0) is shallow: no deeper state of its electron was found, and a hydrogen-like model with a calculated band mass of 0.11 free-electron masses binds it by roughly 0.015 eV. No negative state was found to be stable in the gap (though the crossing (+1/−1) lies only 0.12 eV inside the conduction band).", "Counting from the valence-band top, the study from r²SCAN+rVV10's energies, in the same gap, has (+1/−1) at 1.59 eV.", "At a charge of +1, it has 4 Te at 2.83 Å, where Cd had 4 Te at 2.82 Å.", "Another form of this crystal is 3 meV per atom lower, so this one may be unstable to a distortion that this supercell can't hold."]}, "run_times": {"this_property": ["Our DFT code, r²SCAN single point, 2 runs (4 atoms): 6 s (75 k-points) and 7 s (320 k-points) on 4 vCPUs (AMD EPYC).", "Our DFT code, r²SCAN single point with band energies, 3 runs (4 atoms): from 6 s (75 k-points, bands at 3 k-points) to 10 s (75 k-points, bands at 60 k-points) on 4 vCPUs, summing to 22 s.", "Our DFT code, HSE06 single point (4 atoms, 144 k-points): 20 s on 16 vCPUs (AMD EPYC).", "Our DFT code, r²SCAN DFPT Γ-point phonons, permittivity and Born charges with their ground state (4 atoms, 196 k-points, 600-point k-mesh for the density and further k-points of its own for the field's response): 91 s on 4 vCPUs (AMD EPYC).", "pydefect, finite-size charge corrections, 17 runs: 2 to 3 s each on 4 vCPUs, summing to 42 s.", "Its runs, timed or not, include those on the perfect crystal, and the semilocal search for the defect's structures."]}}